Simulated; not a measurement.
{"formula": "Sr2Pt4AuSb3", "space_group": "P-4m2", "property": "Bader charges", "method": {"name": "r²SCAN, with Bader's analysis of the density", "program": "our DFT code", "known_error": "In our tests on over 100 crystals, our DFT code's and VASP's mean charges of an element differed by 0.01 e in the median, and by about 0.3 e at most, in perchlorates, where our DFT code's match a calculation with all the electrons."}, "notes": ["Sites are numbered by element in the order of the structure's list, and are given only where an element's atoms differ by 0.05 e or more.", "A Bader charge is not an oxidation state: in a salt it's usually smaller, and in an alloy it also counts how the atoms share the space.", "Our own script averages the atoms' charges, and gives any maximum of the density on a bond between two like atoms of a non-metal or metalloid to those atoms.", "Electrons between the atoms, as in an electride, count as an atom's unless the density has a maximum there.", "The values leave out spin–orbit coupling."], "structure": {"cell": {"a": 4.68, "c": 10.419}, "sites": [["Sr", "2g", 0, 0.5, 0.2539], ["Pt", "1a", 0, 0, 0], ["Pt", "1b", 0.5, 0.5, 0], ["Pt", "2g", 0, 0.5, 0.6269], ["Au", "1c", 0.5, 0.5, 0.5], ["Sb", "1d", 0, 0, 0.5], ["Sb", "2g", 0, 0.5, 0.8743]], "relaxed_in": "r²SCAN", "starting_structure": "a calculated one from the Alexandria database"}, "values": {"mean_charges_e": {"Sr": 1.47, "Pt": -0.93, "Au": -0.37, "Sb": 0.38}, "charges_of_unlike_sites_e": {"Pt1": -0.9, "Pt2": -0.91, "Pt3": -0.95, "Sb1": 0.29, "Sb2": 0.43}, "mean_basin_volumes_Å3": {"Sr": 18.9, "Pt": 25.1, "Au": 22.5, "Sb": 22.5}}, "ground_state": {"method": "r²SCAN", "program": "our DFT code", "energy_above_hull_meV_per_atom": 1, "magnetic_order": "none"}, "run_times": {"this_property": ["Our DFT code, r²SCAN single point with Bader charges (10 atoms, 384 k-points): 47 s on 4 vCPUs (AMD EPYC)."]}}